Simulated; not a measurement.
{"formula": "Fe7Ge4", "space_group": "Cmcm", "property": "magnetocrystalline anisotropy and orbital moments", "method": {"name": "r²SCAN with spin–orbit coupling, in the projected form, by second variation, summed by tetrahedra, without the spins' canting", "program": "dft", "known_error": "On 20 ferromagnetic metals in our tests, given their measured structures and orders, it had the measured easy direction for 16 and the anisotropy constant within a factor of two for 10, but another order can reverse its sign. r²SCAN has no unique form for spins that can tilt. On 60 random magnets with small cells, in the DFT code but with smearing, older PAW data and coarser k-meshes, the spin–orbit part in its multicollinear form, which we trust less, differed from the projected form's by a median of 21%, and had the other sign for 6."}, "notes": ["In the calculated order, spins are parallel out to 2.68 Å, and opposed in all of the Fe2–Fe5 pairs at 2.81 Å and in none of the Fe3–Fe5 pairs at 3.30 Å. An element's sites are numbered as they come in the structure. The real crystal's pattern can be another.", "The anisotropy field is 2K/M, the magnetic hardness is √(K/μ₀M²), and the bound on the energy product is for a coercivity as large as that field.", "The remaining notes are on the crystal's structure and ground state.", "r²SCAN puts the magnetic metals Cr, Fe and Co too low in energy beside many of their compounds, so one that has been made can seem unstable, most of all where that element is among its competing phases.", "r²SCAN can give a metal moments that are too large, or that the real one lacks, and can choose the wrong order."], "caution": "The crystal's structure or ground state is in some doubt; see the notes after the results.", "structure": {"cell": {"a": 8.165, "b": 13.901, "c": 4.994}, "sites": [["Fe", "4a", 0, 0, 0], ["Fe", "4b", 0, 0.5, 0], ["Fe", "4c", 0, 0.1629, 0.25], ["Fe", "8d", 0.25, 0.25, 0], ["Fe", "8g", 0.2315, 0.9115, 0.25], ["Ge", "4c", 0, 0.3404, 0.25], ["Ge", "4c", 0, 0.8046, 0.25], ["Ge", "8g", 0.2241, 0.5876, 0.25]], "relaxed_in": "r²SCAN", "starting_structure": "a calculated one from the Alexandria database"}, "values": {"anisotropy_constant_MJ_per_m3": 0.34, "anisotropy_energy_meV_per_magnetic_atom": 0.043, "easy_axis": "c", "hard_axis": "b", "direction_is_clear_of_the_k_point_error": true, "anisotropy_field_T": 0.84, "magnetic_hardness_parameter": 0.64, "bound_on_the_energy_product_kJ_per_m3": 211, "spin_magnetisation_T": 1.03, "orbital_moments_μB": {"spins along c": {"Fe1": 0.049, "Fe2": 0.05, "Fe4": 0.058, "Fe3": 0.074, "Fe5": 0.063, "Ge1": -0.003, "Ge3": 0.0}, "spins along a": {"Fe1": 0.055, "Fe2": 0.05, "Fe4": 0.056, "Fe3": 0.071, "Fe5": 0.061, "Ge1": 0.001, "Ge3": -0.003}}}, "ground_state": {"method": "r²SCAN", "program": "dft", "energy_above_hull_meV_per_atom": 92, "magnetic_order": "ferrimagnetic", "kind_of_order_is_decided_in_this_method": false}, "notes_on_the_results": {"notes": ["Spin–orbit coupling is added to the collinear state by second variation. In r²SCAN the spin moments within atomic spheres are Fe1 2.80, Fe2 −2.34, Fe4 2.59, Fe3 2.52, Fe5 2.42, Ge1 −0.03, Ge2 −0.07, Ge3 −0.04 μB.", "The easiest direction is c. Spins along a cost 0.043 meV per magnetic atom more, and along b, the hardest, 0.050. The barrier between the first two is K = 0.344 MJ/m³, to within about 0.018 from the k-points and how they are summed.", "In meV per magnetic atom, the energy along a less that along c is made of −0.002 from spin–orbit coupling in second variation with smearing, −0.003 from removing the smearing and +0.049 from the dipolar fields between the atoms (without a sample's shape). Half the change in each element's spin–orbit energy is Fe −0.005, Ge +0.004. That splits what two elements cause together equally between them, and would add up to the first part if second order were exact. The shares leave out what removing the smearing adds, so they are at best a rough guide to which element causes the anisotropy.", "Orbital moments are means over a site's atoms, projected on orthogonalised (Löwdin) atomic orbitals, in second variation, and positive where parallel to the atom's spin.", "The dipolar part is summed over the spin density of the run without spin–orbit coupling. It leaves out each atom's field on itself, taking an atom to be all the points that lie nearest to it.", "In its projected form, r²SCAN sees the spin density only along the direction that is being tested, so a tilt of the spins away from that direction has no exchange field. Symmetry lets the spins cant when they lie along some of these directions. The projected form leaves out the energy of that canting, which can exceed the whole anisotropy, and reverse its sign.", "The finest k-mesh has 1,200 points. The directions' energies are summed on it by tetrahedra, which have no smearing but converge more slowly with the k-mesh. The density, the spin and orbital moments and the elements' shares have a Gaussian smearing of 0.1 eV. The PAW data and the cutoff, of 561 eV, are the defaults of the DFT code.", "The anisotropy is for 0 K, and includes the dipolar energy. We haven't tested the orbital moments against measurements. The anisotropy belongs to the distorted crystal, and can be quite different in space group P6_3/mmc, with which the relaxation began.", "The remaining notes are on the crystal's structure and ground state.", "The crystal's relaxation began in space group P6_3/mmc with 22 atoms in the primitive cell, and didn't keep that symmetry.", "The magnetic order is undecided, since the lowest states are too close to rank with confidence.", "Against the structure on which the magnetic orders were first compared, the lowest one's relaxation shifts atoms by up to 0.14 Å."]}, "run_times": {"this_property": ["r²SCAN single point (22 atoms, 150 k-points, spin-polarised): 68 s on 8 vCPUs (Intel Xeon).", "NumPy and SciPy, dipolar sum over the spin density: 16 s on 8 vCPUs (Intel Xeon).", "r²SCAN single point with force-theorem magnetic anisotropy, continued from the converged state (22 atoms, 150 k-points, 1,200-point k-mesh for the non-self-consistent bands, spin-polarised): 19 min on 8 vCPUs (Intel Xeon).", "Together these used 2.7 vCPU-hours."]}}